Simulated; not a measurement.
{"formula": "BiF5", "space_group": "C2/c", "property": "refractive index and optical absorption", "method": {"name": "r²SCAN+rVV10 by independent particles, moved to HSE06's gap, without excitons, local fields, phonons or spin–orbit coupling", "program": "dft", "known_error": "In our tests on 54 crystals with direct gaps over 1.2 eV, it missed the refractive index measured below the gap by 3% on average, while Abbe numbers were about a quarter too high, and absorption near the edge was often only half the measured."}, "notes": ["Local fields would lower the index and the absorption most for light polarised perpendicular to its chains. If p, d or f levels of Bi form a band edge, spin–orbit coupling mixes them, which can brighten a weak or forbidden transition, though not one that parity forbids, and can shrink the spread between polarisations.", "The onsets rest on HSE06's gap, which is too narrow in such halides, and leave out excitons, which lower a real edge and so take back part of that error. In our tests on five, that gap lay from 1.5 eV under the measured edge of absorption to 0.3 above it.", "The remaining notes are on the crystal's structure and ground state.", "The gap of a halide in r²SCAN+rVV10 is typically 25 to 35% too narrow, by our tests."], "values": {"refractive_index_at_long_wavelengths": 1.61, "electronic_permittivity": 2.6, "refractive_index_at_589_nm": 1.64, "refractive_index_at_589_nm_by_polarisation": {"at 44° from c": 1.57, "along b": 1.66, "at 29° from a": 1.69}, "birefringence_at_long_wavelengths": 0.106, "birefringence_at_589_nm": 0.118, "abbe_number": 31, "onset_of_direct_absorption_at_1_per_μm_eV": 4.56, "onset_above_band_gap_eV": 0.38, "onset_of_direct_absorption_at_10_per_μm_eV": 4.9, "direct_absorption_at_589_nm_per_μm": 0, "efficiency_of_an_ideal_solar_cell_0.5_μm_thick_by_direct_absorption_percent": 0.0}, "structure": {"cell": {"a": 5.129, "b": 9.486, "c": 7.578, "beta": 104.57}, "sites": [["Bi", "4c", 0.25, 0.25, 0], ["F", "4e", 0, 0.6706, 0.25], ["F", "8f", 0.055, 0.1467, 0.4486], ["F", "8f", 0.1739, 0.412, 0.1401]], "relaxed_in": "r²SCAN+rVV10", "starting_structure": "a calculated one from the Materials Project"}, "ground_state": {"method": "r²SCAN+rVV10", "program": "dft", "energy_above_hull_meV_per_atom": 17, "magnetic_order": "none"}, "notes_on_the_results": {"notes": ["Every transition is moved up by 1.46 eV, which makes the least direct gap 4.27 eV, as in HSE06. The band gap in HSE06 is 4.18 eV, and without phonons nothing is absorbed between the two.", "The transition across r²SCAN+rVV10's least direct gap, at Γ, is forbidden or nearly so: its Kane energy 2|p|²/m is under 0.01 eV. The first transition at that point whose mean Kane energy is 1 eV or more lies 1.72 eV higher.", "Some polarisation reaches 1 per μm at 4.54 eV, and at 4.77 eV all of them do, a spread of 0.23 eV. The first polarisation lies along b and the last at 38° from c, 90° apart.", "Up to 11 eV, the mean ε₂, smoothed by 0.1 eV, has peaks of 1.4 at 6.2 eV and 4.3 at 8.2 eV.", "The remaining notes are on the crystal's structure and ground state.", "The crystal's relaxation began in space group P2_1/c with 24 atoms in the primitive cell, and ended within 0.03 Å of the higher symmetry of space group C2/c.", "The crystal lies 17 meV per atom above another structure of this formula, a measured one (COD 1537392) in space group I4/m."]}, "run_times": {"this_property": ["HSE06 single point with band energies (12 atoms, 75 k-points, bands at 6 k-points): 22 s on 16 vCPUs (AMD EPYC).", "r²SCAN+rVV10 single point with independent-particle optics (12 atoms, 96 k-points, 24-point k-mesh for the optics, 88 bands, k·p interpolation between the k-points): 52 s on 4 vCPUs (Intel Xeon).", "r²SCAN+rVV10 single point with independent-particle optics (12 atoms, 96 k-points, 1 k-point for the optics, 20 empty bands): 28 s on 4 vCPUs (Intel Xeon).", "Together these used 11 vCPU-minutes."]}}